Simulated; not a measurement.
{"formula": "Ti4NbN2", "space_group": "R-3m", "property": "magnetic ground state among collinear orders", "method": {"name": "r²SCAN", "program": "dft", "known_error": "On metals with no moment on V to Ni or in an f shell in our tests, it told rightly whether a magnet has a net moment or is an antiferromagnet in 4 of 7, gave moments to 7 of 18 that have no magnetic order, and made weak magnets' moments several times too large. Its competing phases and elements may have used any of our builds. Put on one zero, their energies agreed within 0.13 meV per atom in nine of ten, but about one magnetic run in fifty ended in another state."}, "notes": ["The moments are spins alone, and a site's is that within a sphere whose radius is about 0.4 of its atom's shortest bond.", "A label such as Ti1 counts that element's sites, in the structure's order."], "caution": "Some of these results are doubtful; see the notes after them.", "values": {"magnetic_order": "ferromagnetic", "kind_of_order_is_decided_in_this_method": false, "net_moment_μB_per_formula_unit": 0.96, "magnetisation_T": 0.12, "site_moments_μB": {"Ti1": 0.26, "Nb": 0.03}, "spin_polarisation_at_fermi_level_percent": -9, "list_of_orders": [{"order": "parallel spins", "energy_meV_per_magnetic_atom": 0}, {"order": "spins opposed in all of the Ti1–Ti1 pairs at 9.65 Å", "energy_meV_per_magnetic_atom": 0.5}, {"order": "no moments", "energy_meV_per_magnetic_atom": 5.4}]}, "structure": {"cell": {"a": 2.973, "c": 36.418}, "sites": [["Ti", "6c", 0, 0, 0.1325], ["Ti", "6c", 0, 0, 0.4018], ["Nb", "3a", 0, 0, 0], ["N", "6c", 0, 0, 0.2333]], "relaxed_in": "r²SCAN", "starting_structure": "a calculated one from the Alexandria database"}, "ground_state": {"method": "r²SCAN", "program": "dft", "energy_above_hull_meV_per_atom": 81}, "notes_on_the_results": {"notes": ["By their coarse meshes of k-points, the list's energies can be several meV off.", "The polarisation is averaged over about 0.1 eV, and is negative since it favours the minority spin.", "The magnetic order is undecided, since the lowest states are too close to rank with confidence. One of them has opposed spins and no net moment, and the values are for another. DFT often gives a metal weak moments that the real one lacks, so this one's may not be real.", "This is the lowest state found from nine collinear starts. The list's distances and energies, per magnetic atom, are from rougher runs with fewer k-points, on the structure relaxed from parallel spins. With the full k-points, and relaxed only where that promised a gain, the best other state lies 0.9 meV per magnetic atom higher. The atoms that count as magnetic here are half of the Ti."]}}